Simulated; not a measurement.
{"formula": "Np3PN6", "space_group": "Cmc2_1", "property": "magnetic ground state among collinear orders", "method": {"name": "r²SCAN", "program": "dft", "known_error": "On compounds of Ce, Yb and the actinides in our tests, it told rightly whether a magnet has a net moment or is an antiferromagnet in 29 of 41, and gave moments to 30 of 43 that have no magnetic order."}, "notes": ["The moments are spins alone, and a site's is that within a sphere whose radius is about 0.4 of its atom's shortest bond.", "A label such as Np1 counts that element's sites, in the structure's order.", "The values with spin–orbit coupling rest on a further run, with no atom moved and the spins started along c. All the others leave it out. A small change in an actinide's spin doesn't show that the coupling matters little.", "A partly filled 5f shell has several states in r²SCAN, and a calculation can end in one that is up to 0.1 eV per atom above the lowest, with another gap and another ranking of the magnetic orders.", "The moments on neptunium are the spins alone, without the orbital moment, which opposes the spin and is usually as large or larger. The real moments on neptunium, and their order, may be quite different, or they may vanish.", "r²SCAN puts the filled 5f levels of neptunium too high and the empty ones too low, so the real gap may be much wider than r²SCAN's."], "caution": "Some of these results are doubtful; see the notes after them.", "structure": {"cell": {"a": 8.908, "b": 11.304, "c": 5.305}, "sites": [["Np", "4a", 0, 0.1071, 0], ["Np", "8b", 0.1951, 0.3923, 0.0212], ["P", "4a", 0, 0.3084, 0.5769], ["N", "4a", 0, 0.2941, 0.267], ["N", "4a", 0, 0.444, 0.6906], ["N", "8b", 0.1453, 0.2428, 0.7163], ["N", "8b", 0.1595, 0.0115, 0.2686]], "relaxed_in": "r²SCAN", "starting_structure": "a calculated one from the Open Quantum Materials Database"}, "values": {"magnetic_order": "ferromagnetic", "kind_of_order_is_decided_in_this_method": true, "net_moment_μB_per_formula_unit": 8.0, "magnetisation_T": 0.7, "site_moments_μB": {"Np1": 2.5, "Np2": [2.52, 2.12], "N1": -0.08, "N2": -0.05, "N3": -0.07, "N4": -0.18}, "with_spin_orbit": {"sizes_of_spin_moments_μB": {"Np": {"from": 1.97, "to": 2.38}, "N": {"from": 0.05, "to": 0.16}}, "net_spin_moment_μB_per_formula_unit": 7.61}, "without_it_on_the_same_k_points": {"sizes_of_spin_moments_μB": {"Np": {"from": 2.12, "to": 2.52}, "N": {"from": 0.05, "to": 0.18}}, "net_spin_moment_μB_per_formula_unit": 8.0}, "list_of_orders_from_another_structure_or_filling": [{"order": "parallel spins", "energy_meV_per_magnetic_atom": 0}, {"order": "spins opposed in all of the Np2–Np2 pairs at 3.48 Å, none of the Np1–Np1 pairs at 3.57 Å, half of the Np1–Np2 pairs at 3.67 Å, half of the Np2–Np2 pairs at 4.27 Å and all at 5.01 Å", "energy_meV_per_magnetic_atom": 3.6}, {"order": "spins opposed in none of the Np2–Np2 pairs at 3.48 Å, half of the Np1–Np1 pairs at 3.57 Å, none of the Np1–Np2 pairs at 3.67 Å, half of the Np2–Np2 pairs at 4.27 Å and half at 5.01 Å", "energy_meV_per_magnetic_atom": 14.5}]}, "ground_state": {"method": "r²SCAN", "program": "dft", "energy_above_hull_meV_per_atom": 30}, "notes_on_the_results": {"notes": ["By their coarse meshes of k-points, the list's energies can be several meV off.", "The runs in the list of orders had another structure, spin state or filling of the orbitals than the ground state, so their energies don't measure the coupling of its spins.", "The pairs that N bridges at over 140° are Np–N–Np at 5.00 Å (146°).", "This is the lowest state found from 14 collinear starts. The list's distances and energies, per Np, are from rougher runs with fewer k-points, on the structure to which parallel spins first relaxed. With the two compared states relaxed and with the full k-points, the best other state lies 12.8 meV per Np higher. The list leaves out further states, from +21 up.", "Parallel spins gain 26 meV per Np by a distortion that changes the crystal's symmetry, to which an opposed order led, and the comparison allows for that. Much of that gain may come from another filling of the f orbitals, and not from the atoms' moves.", "A distortion to a lower symmetry strains the crystal by up to 0.6% and shifts atoms by up to 0.09 Å, which is averaged out in the structure that is given. Before that averaging, half of Np2 has 7 N at 2.11 to 2.72 Å and half has 7 N at 2.21 to 2.66 Å; Np1 has 7 N at 2.27 to 2.54 Å."]}}